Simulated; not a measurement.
{"formula": "Rb2IrBr2F4", "space_group": "I4/mmm", "property": "orbital make-up of the electronic states", "method": {"name": "r²SCAN, with Löwdin's projections of the states", "program": "our DFT code", "known_error": "In our tests on 61 crystals, our DFT code and VASP agreed within 0.05 eV on a centre and 1 point on a share nine times in ten, but another choice of orbitals often changes a share by 10 to 60% of itself, and typically moves a centre by 0.1 eV, or by 0.3 for an early metal's d and 0.7 for a metal's p."}, "notes": ["Our DFT code projects the states on free atoms' orbitals, made orthogonal by Löwdin's method, and our own script averages over energy, so counts and shares are approximate.", "A shell's centre is the mean energy of the middle 80% of its filled states, over all its element's atoms, and its marks are the means around their 10% and 90% points. Its count includes its share of the bonds, so a formally empty shell has one too.", "What a shell has below the lowest energy that is counted, as in the 2s bands of N, O and F, is left out, so its count can be short.", "Energies are from the valence-band top, and states are counted down to −12 eV, or −17 for Rb 4p. A shell may have gaps between its marks, so its centre is a mean and needn't be a level. Weight in a distant band can pull a mark far out, and the centre too.", "The shares of the highest filled and the lowest empty state are means over any states that are degenerate with them. Those within 0.3 eV can differ, since a flatter band nearby can outweigh that state.", "The rest of the states lies in shells that aren't named, such as most elements' outer s, or in no orbital, as between the atoms. Most metals' empty p shells aren't projected on, so their neighbours' counts and shares take in part of that weight.", "These states are calculated without spin–orbit coupling, which would split Br 4p, Ir 5d and Rb 4p.", "The remaining notes are on the crystal's structure and ground state.", "With spin–orbit coupling a gap in r²SCAN is usually too narrow, so it needn't be nearer the real one than the gap without.", "The magnetic orders were compared without spin–orbit coupling, which is strong on Ir, and can change which is lowest.", "r²SCAN can choose the wrong magnetic order, or give one to a crystal that really has none."], "caution": "The crystal's structure or ground state is in some doubt; see the notes after the results.", "structure": {"cell": {"a": 6.899, "c": 8.601}, "sites": [["Rb", "4d", 0, 0.5, 0.25], ["Ir", "2a", 0, 0, 0], ["Br", "4e", 0, 0, 0.2888], ["F", "8h", 0.1985, 0.1985, 0]], "relaxed_in": "r²SCAN", "starting_structure": "a calculated one from the Alexandria database"}, "values": {"filled_shells": {"Rb 4p": {"electrons_per_atom": 6.0, "centre_eV": -9.87, "lower_mark_eV": -10.0, "upper_mark_eV": -9.8}, "Ir 5d": {"electrons_per_atom": 6.7, "centre_eV": -3.27, "lower_mark_eV": -6.8, "upper_mark_eV": -0.3}, "Br 4p": {"electrons_per_atom": 5.4, "centre_eV": -2.05, "lower_mark_eV": -4.6, "upper_mark_eV": -0.9}, "F 2p": {"electrons_per_atom": 5.6, "centre_eV": -4.62, "lower_mark_eV": -6.6, "upper_mark_eV": -2.5}}, "shares_within_0.3_eV_of_the_valence_band_top_percent": {"Ir 5d": 54, "Br 4p": 30, "F 2p": 14, "the rest": 1}, "shares_within_0.3_eV_of_the_conduction_band_bottom_percent": {"Ir 5d": 72, "F 2p": 27, "the rest": 1}, "shares_of_the_highest_filled_state_percent": {"Ir 5d": 52, "Br 4p": 34, "F 2p": 14, "the rest": 1}, "shares_of_the_lowest_empty_state_percent": {"Ir 5d": 73, "F 2p": 25, "the rest": 3}, "other_spins_edge_below_the_valence_band_top_eV": 0.2, "other_spins_edge_above_the_conduction_band_bottom_eV": 1.29, "top_and_bottom_have_opposite_spins": false}, "ground_state": {"method": "r²SCAN", "program": "our DFT code", "energy_above_hull_meV_per_atom": 30, "magnetic_order": "ferromagnetic", "kind_of_order_is_decided_in_this_method": false}, "notes_on_the_results": {"notes": ["The highest energy at which Rb 4p holds most of the states is −9.79 eV, and the next band begins 2.70 eV above that.", "The remaining notes are on the crystal's structure and ground state.", "The magnetic order is undecided, since the lowest states are too close to rank with confidence.", "The gap depends on the order: in r²SCAN and on the same k-points, another state, with opposed spins and no net moment, has a gap that is 0.06 eV wider.", "Without a U, the gap in r²SCAN of a compound with moments on an open d shell can be several times too narrow."]}, "run_times": {"this_property": ["Our DFT code, r²SCAN single point with density of states (9 atoms, 6×6×6 k-mesh, 12×12×12 k-mesh for the density of states, spin-polarised): 37 s on 16 vCPUs (Intel Xeon)."]}}